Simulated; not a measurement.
{"formula": "HgIr2S4", "space_group": "Fd-3m", "property": "refractive index and optical absorption", "method": {"name": "r²SCAN by independent particles, moved to HSE06's gap, without excitons, local fields, phonons or spin–orbit coupling", "program": "dft", "known_error": "In our tests on 54 crystals with direct gaps over 1.2 eV, it missed the refractive index measured below the gap by 3% on average, while Abbe numbers were about a quarter too high, and absorption near the edge was often only half the measured."}, "notes": ["If p, d or f levels of Hg and Ir form a band edge, spin–orbit coupling mixes them, which can brighten a weak or forbidden transition, though not one that parity forbids.", "The onsets share the error of HSE06's gap. In our tests on nine compounds of Pd, Pt or Ir without moments, none an oxide, fluoride or chloride, HSE06 missed the measured gap by 0.3 eV on average, either way.", "Coordinates of k are in the reciprocal axes of the conventional cell."], "caution": "Some of these results are doubtful; see the notes after them.", "values": {"refractive_index_at_long_wavelengths": 3.21, "electronic_permittivity": 10.3, "refractive_index_at_589_nm": 3.83, "abbe_number": null, "onset_of_direct_absorption_at_1_per_μm_eV": 2.14, "onset_above_band_gap_eV": 0.27, "onset_of_direct_absorption_at_10_per_μm_eV": 2.38, "direct_absorption_at_589_nm_per_μm": 0.68, "efficiency_of_an_ideal_solar_cell_0.5_μm_thick_by_direct_absorption_percent": 17.4}, "structure": {"origin_choice": 2, "cell": {"a": 10.242}, "sites": [["Hg", "8a", 0.125, 0.125, 0.125], ["Ir", "16d", 0.5, 0.5, 0.5], ["S", "32e", 0.2691, 0.2691, 0.2691]], "relaxed_in": "r²SCAN", "starting_structure": "a guess, made by putting other elements into a structure that a learned potential had relaxed, and scaling its cell"}, "ground_state": {"method": "r²SCAN", "program": "dft", "energy_above_hull_meV_per_atom": 0, "magnetic_order": "none"}, "notes_on_the_results": {"notes": ["Every transition is moved up by 0.84 eV, which makes the least direct gap 1.99 eV, as in HSE06. The band gap in HSE06 is 1.87 eV, and without phonons nothing is absorbed between the two.", "The transition across r²SCAN's least direct gap, at a point near k = (0.86, 0, 0), is forbidden or nearly so: its Kane energy 2|p|²/m is under 0.01 eV. The first transition at that point whose mean Kane energy is 1 eV or more lies 0.41 eV higher.", "Up to 9 eV, the mean ε₂, smoothed by 0.1 eV, has 5 peaks, of which the lowest in energy and the most prominent are 11 at 2.8 eV, 13 at 3.9 eV, 9.1 at 6.2 eV and 8.5 at 7.6 eV.", "Light of 589 nm lies above the direct gap, so the index there is the real part of a complex one, which we haven't tested and which can change fast with the wavelength. The index rises by 0.5697 from 656 to 486 nm, for an Abbe number of 5.0, which doesn't count, since the crystal absorbs at or near those wavelengths.", "Sunlight (AM1.5G) offers 17.8 mA/cm² above the band gap of 1.87 eV, of which a film 500 nm thick on a mirror, with no reflection at its front, absorbs 12.1 by direct transitions. With only the radiative loss of a perfect absorber with that gap, a film's efficiency would be 17.4%.", "Spin–orbit coupling, which is left out, narrows the least direct gap by 0.07 eV, and may move the onsets by as much.", "The remaining notes are on the crystal's structure and ground state.", "Without spin–orbit coupling, a narrow gap in r²SCAN of a compound of Sb, Te, Hg or Tl can be too wide as well as too narrow."]}, "run_times": {"this_property": ["HSE06 single point with band energies (14 atoms, 4×4×4 k-mesh, bands at 2 k-points): 33 s on 16 vCPUs (Intel Xeon).", "r²SCAN single point with independent-particle optics (14 atoms, 4×4×4 k-mesh, 151 bands, k·p interpolation between the k-points): 27 s on 4 vCPUs (Intel Xeon).", "r²SCAN single point with independent-particle optics (14 atoms, 4×4×4 k-mesh, 1 k-point for the optics, 40 empty bands): 14 s on 4 vCPUs (Intel Xeon).", "Together these used 12 vCPU-minutes."]}}